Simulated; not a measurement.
{"formula": "Ni5PtSe8", "space_group": "F-43m", "property": "Bader charges", "method": {"name": "r²SCAN, with Bader's analysis of the density", "program": "our DFT code", "known_error": "In our tests on over 100 crystals, our DFT code's and VASP's mean charges of an element differed by 0.01 e in the median, and by about 0.3 e at most, in perchlorates, where our DFT code's match a calculation with all the electrons."}, "notes": ["Sites are numbered by element in the order of the structure's list, and are given only where an element's atoms differ by 0.05 e or more.", "A Bader charge is not an oxidation state: in a salt it's usually smaller, and in an alloy it also counts how the atoms share the space.", "Our own script averages the atoms' charges, and gives any maximum of the density on a bond between two like atoms of a non-metal or metalloid to those atoms.", "Electrons between the atoms, as in an electride, count as an atom's unless the density has a maximum there.", "The values leave out spin–orbit coupling.", "The remaining notes are on the crystal's structure and ground state.", "Without a U, r²SCAN can turn an insulating sulfide or selenide with moments into a metal, as r²SCAN did GaV₄S₈ in our tests, though most such metals had no gap in HSE06 either."], "caution": "The crystal's structure or ground state is in some doubt; see the notes after the results.", "values": {"mean_charges_e": {"Ni": 0.48, "Pt": -0.07, "Se": -0.29}, "charges_of_unlike_sites_e": {"Ni1": 0.4, "Ni2": 0.5, "Se1": -0.2, "Se2": -0.38}, "mean_basin_volumes_Å3": {"Ni": 11.3, "Pt": 23.5, "Se": 21.6}}, "structure": {"cell": {"a": 10.038}, "sites": [["Ni", "4a", 0, 0, 0], ["Ni", "16e", 0.626, 0.626, 0.626], ["Pt", "4c", 0.25, 0.25, 0.25], ["Se", "16e", 0.3884, 0.3884, 0.3884], ["Se", "16e", 0.8667, 0.8667, 0.8667]], "relaxed_in": "r²SCAN", "starting_structure": "a calculated one from the Alexandria database"}, "ground_state": {"method": "r²SCAN", "program": "our DFT code", "energy_above_hull_meV_per_atom": 41, "magnetic_order": "ferrimagnetic"}, "notes_on_the_results": {"notes": ["The remaining notes are on the crystal's structure and ground state.", "DFT often gives a metal weak moments that the real one lacks, so this one's may not be real."]}, "run_times": {"this_property": ["Our DFT code, r²SCAN single point with Bader charges (14 atoms, 7×7×7 k-mesh, spin-polarised): 1.9 min on 4 vCPUs (AMD EPYC)."]}}